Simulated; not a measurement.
{"formula": "FePd3Cu2", "space_group": "P4/mmm", "property": "band gap", "method": {"name": "HSE06, without phonons or spin–orbit coupling", "program": "dft", "known_error": "In our tests HSE06 closed several narrow gaps, of up to 0.3 eV, and an optical one of 0.75 eV. A zero can also be false where the real crystal has a lower symmetry."}, "notes": ["The remaining notes are on the crystal's structure and ground state.", "r²SCAN puts the magnetic metals Cr, Fe and Co too low in energy beside many of their compounds, so one that has been made can seem unstable, most of all where that element is among its competing phases.", "r²SCAN can give a metal moments that are too large, or that the real one lacks, and can choose the wrong order."], "caution": "The crystal's structure or ground state is in some doubt; see the notes after the results.", "values": {"band_gap_eV": 0.0}, "structure": {"cell": {"a": 3.042, "c": 8.718}, "sites": [["Fe", "1a", 0, 0, 0], ["Pd", "1d", 0.5, 0.5, 0.5], ["Pd", "2h", 0.5, 0.5, 0.1666], ["Cu", "2g", 0, 0, 0.3362]], "relaxed_in": "r²SCAN", "starting_structure": "a calculated one from the Alexandria database"}, "ground_state": {"method": "r²SCAN", "program": "dft", "energy_above_hull_meV_per_atom": 9, "band_gap_eV": 0.0, "magnetic_order": "ferromagnetic"}, "notes_on_the_results": {"notes": ["Neither spin has a gap at the Fermi level in HSE06.", "The remaining notes are on the crystal's structure and ground state.", "The crystal's relaxation moved far from the starting structure."]}, "run_times": {"this_property": ["HSE06 single point with band energies (6 atoms, 243 k-points, bands at 12 k-points, spin-polarised): 35 s on 16 vCPUs (AMD EPYC).", "HSE06 single point (6 atoms, 243 k-points, spin-polarised): 24 s on 16 vCPUs (AMD EPYC).", "Together these used 16 vCPU-minutes."]}}